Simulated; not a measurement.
{"material": "amorphous SiO₂/largely crystalline HfO₂ with an oxide layer of Te", "family": "dipole layers between amorphous silica and largely crystalline hafnia", "design": {"dopant": "Te", "codopant": null, "share": 50}, "added_cations_1e14_per_cm2": {"Te": 7.26}, "method": "Learned potentials made this structure. NEP89 quenched the two films, and PET-MAD relaxed them, and then, with every mass set to 25 u, melted the middle of the stack at 5000 K, held it at 3200 K for 4.5 ps, cooled it to 1400 K in 9 ps and then to 100 K, and relaxed it. r²SCAN at 500 eV (PAW, Γ point, dipole correction) then relaxed it for up to 12 steps, towards 0.12 eV/Å. Atoms tagged 0 stayed where the potentials put them, and those tagged 2 moved as one body. The undoped stacks' and crystalline oxides' values were calculated beforehand in the DFT code, with the same PAW files. A threshold shift is the vacuum step of a blank, which is the same stack with a layer of HfO₂, less this stack's.", "check_against_measurements": "This method missed its check: for six elements, differences between mean shifts were 0.32 V off, where 0.25 was allowed and predicting no change gives 0.44. That supports a large change's direction, and not its size. The other quantities are unchecked. No measured shift was compared for Te.", "limits": "There is no silicon channel, gate metal or fixed charge, and the layer was put at the interface by hand. The potentials have no explicit long-range electrostatics. PET-MAD's energies favour large dipoles more than r²SCAN's do, so it probably exaggerates differences between layers. The slab's free faces can set its gap. The melt's height is fixed by an assumed volume for each oxide, which the added thickness mostly repeats.", "note": "This is one small glass. Its step scatters from glass to glass by 0.6 to 1.2 V, depending on the layer, so only the mean of many is a prediction. A state's shares are as the DFT code divides it among the atoms, and another division would give other shares.", "zero_of_the_shifts": "The blank only adds HfO₂ to HfO₂, which should shift nothing, yet its vacuum step lies 0.26 ± 0.05 V from that of the stack with no layer, for an unknown cause. So the zero of these shifts is unsure by about that much, and those from the blank were mostly more negative than the measured ones.", "threshold_shift_of_all_cells_V": {"mean": -0.907, "standard_error": 0.072, "cells": 128, "mean_from_the_stack_with_no_layer": -0.642}, "r2SCAN": {"vacuum_step_hafnia_less_silica_eV": -0.265, "slab_gap_eV": 3.029, "highest_filled_state_shares": {"O": 0.95, "Si": 0.0, "Hf": 0.05, "Te": 0.0}, "lowest_empty_state_shares": {"O": 0.43, "Si": 0.0, "Hf": 0.06, "Te": 0.51}, "threshold_shift_V": -1.157, "largest_force_left_eV_per_angstrom": 0.297, "dopants": {"Te": {"effective_coordination_number": 3.22, "oxygen_bond_angstrom": 1.912, "share_of_its_oxygens_on_Si": 0.42, "share_of_its_oxygens_on_Hf": 0.5}}, "Si_O_Si_bridges": 41, "oxygens_on_one_Si": 15, "O_O_bonds": 0}, "structure_from_the_learned_potentials": {"cell_angstrom": [10.5, 10.5, 30.0], "elements": "O O Si O O O O O O Si Si O Si Si Si O O O Si O O O Si O O O Si Si O O Si O O O Si O Si O O Si O O O O O Si O Si O Si Si O O Si Si Si O O O O O Si O O O O Si Si O O O O Hf Hf O Hf O O Hf O Hf O O Hf Hf O Hf O Hf O O O O O O Hf O O O O O Hf O Hf O O Hf Hf O O Hf O O O O O O O O O Hf O O O O Hf O O Hf Hf Hf O O Hf O Hf Hf O O O O O Hf O O O O O Te O Te O O O O O O O Te O Te O O Te Te Te Te O", "tags": "100001000111110101000100000111101001000111011101100111001001000100101010111212121111222121222211111122111121212122212122121122121111222222221122111111111111111111111111", "positions_angstrom": [[5.359, 4.316, 10.104], [2.27, 1.735, 8.321], [4.449, 5.534, 6.124], [8.019, 7.15, 5.131], [8.524, 3.012, 6.356], [9.916, 5.568, 10.104], [5.318, 6.712, 5.383], [0.569, 9.319, 8.571], [6.514, 10.289, 7.621], [2.87, 0.761, 9.468], [1.186, 7.368, 12.305], [5.928, 8.526, 9.741], [9.982, 0.746, 13.82], [1.868, 0.041, 12.176], [6.81, 8.898, 8.439], [6.123, 4.23, 12.492], [5.598, 1.404, 5.758], [8.333, 9.051, 9.055], [6.651, 0.181, 6.023], [6.735, 7.722, 7.329], [9.37, 0.597, 7.775], [4.907, 0.506, 18.894], [8.494, 4.187, 7.468], [1.124, 5.967, 8.247], [9.398, 8.479, 6.822], [2.342, 7.92, 7.1], [1.857, 1.486, 6.734], [9.45, 4.017, 10.083], [10.357, 3.179, 11.15], [9.265, 2.094, 14.299], [6.622, 4.712, 11.048], [7.057, 4.287, 8.169], [4.869, 7.605, 11.919], [2.818, 5.676, 6.03], [5.484, 4.293, 8.513], [4.397, 8.587, 14.286], [4.62, 2.615, 6.256], [8.17, 0.663, 5.586], [8.886, 5.684, 7.052], [6.277, 7.765, 11.134], [7.649, 1.507, 18.752], [1.942, 4.703, 10.404], [1.88, 10.378, 6.502], [4.284, 1.246, 10.135], [5.066, 6.054, 14.058], [0.981, 5.936, 9.837], [4.791, 5.529, 7.719], [4.9, 2.35, 15.899], [0.596, 4.057, 14.763], [1.972, 9.331, 7.735], [1.638, 6.504, 6.78], [7.945, 3.88, 10.665], [3.449, 0.219, 12.606], [4.187, 7.257, 13.337], [9.27, 1.555, 6.452], [6.573, 7.714, 5.709], [1.367, 7.267, 10.659], [0.367, 1.914, 6.175], [4.869, 4.063, 5.524], [7.444, 4.738, 14.623], [4.868, 2.918, 7.858], [9.285, 6.987, 6.17], [3.149, 9.836, 8.727], [6.902, 6.287, 10.905], [9.59, 3.572, 8.496], [6.321, 9.27, 5.237], [5.942, 4.654, 14.042], [9.541, 9.507, 8.078], [1.776, 0.598, 10.658], [3.066, 2.214, 5.936], [2.627, 6.916, 13.166], [0.346, 6.641, 5.778], [3.767, 2.153, 18.992], [7.162, 3.513, 18.262], [3.503, 3.016, 12.181], [3.117, 0.77, 23.332], [8.97, 3.161, 17.143], [8.366, 9.862, 22.853], [5.021, 9.955, 20.673], [6.615, 7.457, 24.866], [8.345, 5.342, 20.745], [10.215, 5.748, 21.269], [6.426, 5.676, 21.246], [6.664, 0.135, 17.674], [10.116, 6.018, 23.343], [3.112, 4.644, 24.817], [8.37, 3.353, 24.439], [10.107, 9.887, 14.78], [4.868, 8.605, 24.437], [7.964, 3.389, 20.326], [1.368, 7.134, 23.05], [4.865, 1.888, 23.046], [4.867, 7.136, 23.048], [3.114, 9.894, 24.8], [10.02, 7.702, 12.736], [8.349, 1.476, 20.594], [3.81, 2.627, 17.057], [1.554, 9.015, 12.436], [10.064, 0.378, 18.772], [8.956, 10.478, 12.732], [10.115, 7.456, 24.866], [3.117, 6.017, 23.343], [4.308, 8.255, 20.294], [0.224, 2.358, 18.104], [1.447, 5.887, 19.049], [1.912, 1.346, 18.888], [6.616, 6.02, 23.34], [9.093, 3.836, 15.281], [10.12, 2.203, 24.859], [1.462, 8.837, 19.664], [8.367, 8.608, 24.438], [6.299, 1.99, 16.655], [8.372, 4.612, 22.86], [1.371, 1.888, 23.041], [1.362, 9.859, 22.853], [3.055, 3.455, 20.405], [6.619, 9.9, 24.809], [3.05, 5.942, 21.183], [4.872, 9.86, 22.854], [10.121, 4.646, 24.817], [1.31, 0.083, 20.395], [3.117, 2.2, 24.866], [6.662, 0.671, 21.23], [5.053, 3.486, 14.741], [4.862, 4.61, 22.86], [4.866, 3.353, 24.441], [7.938, 5.407, 18.72], [6.617, 4.646, 24.811], [2.78, 7.377, 19.323], [4.688, 4.777, 20.701], [1.327, 4.678, 20.595], [0.111, 3.232, 19.881], [8.365, 7.137, 23.049], [10.118, 0.768, 23.333], [6.616, 2.206, 24.862], [1.367, 8.603, 24.437], [6.616, 0.771, 23.334], [3.119, 7.454, 24.869], [10.116, 9.898, 24.808], [8.368, 1.888, 23.046], [10.108, 0.748, 21.257], [3.254, 0.505, 21.059], [1.369, 3.352, 24.439], [1.367, 4.608, 22.858], [7.359, 8.596, 11.992], [1.34, 3.808, 17.32], [3.376, 7.744, 17.427], [8.341, 10.06, 16.717], [1.363, 3.994, 12.114], [9.813, 5.674, 16.244], [3.799, 9.756, 15.661], [8.224, 7.375, 20.319], [0.921, 1.007, 13.098], [6.206, 7.282, 17.472], [0.455, 1.1, 16.423], [5.444, 3.318, 19.457], [5.998, 4.597, 17.064], [5.444, 9.62, 16.426], [10.216, 9.96, 16.962], [4.334, 5.791, 18.929], [7.87, 7.559, 18.518], [4.359, 1.036, 14.999], [0.637, 5.694, 12.561], [4.628, 1.609, 12.0], [8.645, 8.731, 13.456], [4.777, 6.1, 17.105], [1.137, 5.26, 16.16], [6.881, 9.216, 19.097]]}, "structure_after_r2SCAN": {"cell_angstrom": [10.5, 10.5, 30.0], "elements": "O O Si O O O O O O Si Si O Si Si Si O O O Si O O O Si O O O Si Si O O Si O O O Si O Si O O Si O O O O O Si O Si O Si Si O O Si Si Si O O O O O Si O O O O Si Si O O O O Hf Hf O Hf O O Hf O Hf O O Hf Hf O Hf O Hf O O O O O O Hf O O O O O Hf O Hf O O Hf Hf O O Hf O O O O O O O O O Hf O O O O Hf O O Hf Hf Hf O O Hf O Hf Hf O O O O O Hf O O O O O Te O Te O O O O O O O Te O Te O O Te Te Te Te O", "tags": "100001000111110101000100000111101001000111011101100111001001000100101010111212121111222121222211111122111121212122212122121122121111222222221122111111111111111111111111", "positions_angstrom": [[5.346, 4.319, 10.099], [2.27, 1.735, 8.321], [4.449, 5.534, 6.124], [8.019, 7.15, 5.131], [8.524, 3.012, 6.356], [9.945, 5.575, 10.138], [5.318, 6.712, 5.383], [0.569, 9.319, 8.571], [6.514, 10.289, 7.621], [2.895, 0.77, 9.473], [1.335, 7.396, 12.302], [5.984, 8.565, 9.791], [10.07, 0.759, 13.92], [1.895, 0.099, 12.206], [6.81, 8.898, 8.439], [6.077, 4.213, 12.523], [5.598, 1.404, 5.758], [8.336, 9.049, 9.044], [6.651, 0.181, 6.023], [6.735, 7.722, 7.329], [9.37, 0.597, 7.775], [5.118, 0.955, 19.064], [8.494, 4.187, 7.468], [1.124, 5.967, 8.247], [9.398, 8.479, 6.822], [2.342, 7.92, 7.1], [1.857, 1.486, 6.734], [9.428, 4.036, 10.093], [10.306, 3.181, 11.158], [9.225, 2.051, 14.338], [6.565, 4.735, 11.092], [7.057, 4.287, 8.169], [5.039, 8.022, 12.153], [2.818, 5.676, 6.03], [5.484, 4.293, 8.513], [4.372, 8.555, 14.691], [4.62, 2.615, 6.256], [8.17, 0.663, 5.586], [8.886, 5.684, 7.052], [6.35, 7.871, 11.223], [7.682, 1.866, 18.844], [1.927, 4.632, 10.367], [1.88, 10.378, 6.502], [4.313, 1.234, 10.148], [5.199, 6.194, 14.035], [1.017, 5.906, 9.843], [4.791, 5.529, 7.719], [4.876, 2.613, 16.067], [0.605, 3.841, 14.571], [1.972, 9.331, 7.735], [1.638, 6.504, 6.78], [7.918, 3.971, 10.67], [3.469, 0.284, 12.674], [4.298, 7.466, 13.49], [9.27, 1.555, 6.452], [6.573, 7.714, 5.709], [1.44, 7.228, 10.655], [0.367, 1.914, 6.175], [4.869, 4.063, 5.524], [7.467, 4.721, 14.59], [4.868, 2.918, 7.858], [9.285, 6.987, 6.17], [3.149, 9.836, 8.727], [6.756, 6.323, 11.007], [9.59, 3.572, 8.496], [6.321, 9.27, 5.237], [5.945, 4.73, 14.063], [9.541, 9.507, 8.078], [1.821, 0.672, 10.685], [3.066, 2.214, 5.936], [2.774, 7.089, 13.142], [0.346, 6.641, 5.778], [4.006, 2.635, 19.234], [7.364, 3.85, 18.386], [3.551, 3.071, 12.111], [3.348, 1.329, 23.48], [9.131, 3.489, 17.212], [8.598, 10.421, 23.001], [5.183, 10.495, 20.877], [6.847, 8.016, 25.014], [8.599, 5.713, 20.854], [10.428, 6.224, 21.416], [6.709, 6.158, 21.376], [6.746, 0.488, 17.709], [10.348, 6.577, 23.491], [3.344, 5.202, 24.964], [8.601, 3.912, 24.587], [10.296, 10.028, 14.992], [5.099, 9.164, 24.585], [8.312, 3.722, 20.385], [1.599, 7.693, 23.198], [5.097, 2.447, 23.194], [5.098, 7.695, 23.196], [3.346, 10.453, 24.948], [10.191, 7.609, 12.858], [8.583, 1.78, 20.598], [3.989, 3.142, 17.325], [1.543, 9.075, 12.357], [10.182, 1.024, 18.943], [9.15, 10.401, 12.809], [10.346, 8.015, 25.014], [3.348, 6.576, 23.491], [4.564, 8.786, 20.402], [0.536, 2.94, 18.122], [1.764, 6.46, 19.224], [2.127, 1.874, 18.988], [6.847, 6.579, 23.488], [9.097, 3.821, 15.26], [10.352, 2.762, 25.007], [1.69, 9.388, 19.826], [8.598, 9.166, 24.586], [6.372, 2.321, 16.695], [8.603, 5.171, 23.008], [1.602, 2.446, 23.189], [1.594, 10.418, 23.0], [3.31, 4.01, 20.586], [6.85, 10.458, 24.957], [3.327, 6.522, 21.318], [5.104, 10.419, 23.002], [10.353, 5.205, 24.965], [1.52, 0.652, 20.515], [3.348, 2.759, 25.014], [6.872, 1.121, 21.359], [4.971, 3.733, 14.864], [5.094, 5.169, 23.008], [5.098, 3.912, 24.589], [8.124, 5.757, 18.805], [6.849, 5.205, 24.959], [3.021, 7.954, 19.431], [4.936, 5.338, 20.846], [1.593, 5.26, 20.749], [0.459, 3.896, 19.824], [8.597, 7.696, 23.197], [10.35, 1.327, 23.481], [6.848, 2.765, 25.01], [1.598, 9.162, 24.585], [6.848, 1.33, 23.482], [3.351, 8.013, 25.017], [10.348, 10.456, 24.956], [8.6, 2.446, 23.194], [10.377, 1.331, 21.41], [3.466, 1.104, 21.186], [1.601, 3.911, 24.587], [1.598, 5.167, 23.006], [7.63, 8.548, 11.953], [1.438, 4.417, 17.094], [3.445, 8.474, 17.489], [8.49, 10.625, 16.766], [1.395, 3.894, 12.079], [9.892, 5.8, 15.67], [3.73, 9.831, 16.02], [8.569, 7.721, 20.322], [0.969, 1.068, 13.131], [6.583, 7.585, 17.334], [0.605, 1.535, 16.516], [5.687, 3.842, 19.626], [6.2, 4.909, 17.1], [5.47, 9.941, 16.58], [10.319, 10.463, 17.121], [4.66, 6.383, 19.014], [8.17, 7.89, 18.533], [4.194, 1.32, 15.359], [0.926, 5.656, 12.638], [4.634, 1.632, 12.009], [8.802, 8.672, 13.478], [5.128, 6.416, 17.184], [1.202, 5.382, 15.505], [7.223, 9.512, 19.036]]}, "run_times": ["melt and quench of 2 cells with the learned potential PET-MAD, 64 runs (168 atoms): 2,813 to 6,024 s each on 4 vCPUs (AMD EPYC, Intel Xeon).", "r²SCAN relaxation, 128 runs (168 atoms): 122 to 810 s each on 16 vCPUs (AMD EPYC, Intel Xeon).", "HSE06 single point, 4 runs (168 atoms): 427 to 714 s each on 16 vCPUs (AMD EPYC, Intel Xeon)."]}